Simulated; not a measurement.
{"formula": "Ca8In2Ga", "space_group": "C2/m", "property": "Bader charges", "method": {"name": "r²SCAN, with Bader's analysis of the density", "program": "our DFT code", "known_error": "In our tests on over 100 crystals, our DFT code's and VASP's mean charges of an element differed by 0.01 e in the median, and by about 0.3 e at most, in perchlorates, where our DFT code's match a calculation with all the electrons."}, "notes": ["Sites are numbered by element in the order of the structure's list, and are given only where an element's atoms differ by 0.05 e or more.", "A Bader charge is not an oxidation state: in a salt it's usually smaller, and in an alloy it also counts how the atoms share the space.", "Our own script averages the atoms' charges, and gives any maximum of the density on a bond between two like atoms of a non-metal or metalloid to those atoms."], "caution": "Some of these results are doubtful; see the notes after them.", "values": {"mean_charges_e": null}, "structure": {"cell": {"a": 18.834, "b": 5.45, "c": 7.46, "beta": 110.54}, "sites": [["Ca", "4i", 0.0974, 0, 0.4345], ["Ca", "4i", 0.1602, 0, 0.9511], ["Ca", "4i", 0.2968, 0, 0.7067], ["Ca", "4i", 0.4774, 0, 0.2119], ["In", "4i", 0.322, 0, 0.3048], ["Ga", "2a", 0, 0, 0]], "relaxed_in": "r²SCAN", "starting_structure": "a calculated one from the Alexandria database"}, "ground_state": {"method": "r²SCAN", "program": "our DFT code", "energy_above_hull_meV_per_atom": 3, "magnetic_order": "ferromagnetic", "kind_of_order_is_decided_in_this_method": false}, "notes_on_the_results": {"notes": ["A run for this analysis departs from the ground state's: a moment differs by 0.88 μB. So one of the two isn't converged, or they are in different states. For that reason its figures, which follow, don't count as the crystal's values.", "Bader charges, in e, as each element's mean: Ca +1.20, In −3.14 and Ga −3.32.", "Where an element's atoms differ, their charges by site are: Ca1 +1.15, Ca2 +1.24, Ca3 +1.19 and Ca4 +1.22.", "The atoms' regions have mean volumes, in Å³, of: Ca 19.1, In 68.9 and Ga 68.2.", "The remaining notes are on the crystal's structure and ground state.", "The magnetic order is undecided, since no order with opposed spins was tried. DFT often gives a metal weak moments that the real one lacks, so this one's may not be real."]}, "run_times": {"this_property": ["Our DFT code, r²SCAN single point with Bader charges, 2 runs (11 atoms, 243 k-points, spin-polarised): 88 s to 2.3 min each on 16 vCPUs (AMD EPYC)."]}}